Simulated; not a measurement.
{"formula": "Cs2Rb2BeSb2", "space_group": "R-3m", "property": "Mössbauer parameters", "of": {"nucleus": "121Sb"}, "method": {"name": "r²SCAN+rVV10", "program": "dft", "known_error": "In our tests its isomer shifts missed 16 measured ones by 0.5 mm/s on average, and its quadrupole couplings missed 83 measured ones of various elements, three of them Sb's, by 10% in the median."}, "notes": ["The parameters are for atoms at rest. Velocities are for the γ ray of 37.13 keV. The coupling is eQVzz, for the ground level's tabulated quadrupole moment Q of −543 mb (Stone, IAEA, INDC(NDS)-0833, 2021).", "The isomer shift is against InSb, from the density at the nucleus by a straight line that is fitted to the measured shifts of 16 sites. In our tests that line put InSb itself at +0.47 mm/s, and not at zero. How well it ranks similar crystals hasn't been tested.", "Spin–orbit coupling is left out, which can move the gradients at and beside Sb. In our tests it moved some heavy elements' by next to nothing, and Bi's in Bi₂Se₃ by over half.", "The remaining notes are on the crystal's structure and ground state.", "The gap in r²SCAN+rVV10 is typically 20 to 30% too narrow, by our tests."], "values": {"sites": {"Sb": {"isomer_shift_mm_per_s": 1.07, "quadrupole_coupling_mm_per_s": 1.37, "Vzz_1e21_V_per_m2": -3.12, "asymmetry": 0, "Vzz_axis": "along c (towards a neighbouring Be)"}}}, "structure": {"cell": {"a": 6.311, "c": 28.237}, "sites": [["Cs", "6c", 0, 0, 0.3653], ["Rb", "6c", 0, 0, 0.2087], ["Be", "3a", 0, 0, 0], ["Sb", "6c", 0, 0, 0.0804]], "relaxed_in": "r²SCAN+rVV10", "starting_structure": "a calculated one from the Open Quantum Materials Database"}, "ground_state": {"method": "r²SCAN+rVV10", "program": "dft", "energy_above_hull_meV_per_atom": 6, "magnetic_order": "none"}, "notes_on_the_results": {"notes": ["By Löwdin's projections, Sb's valence shell holds 1.54 s and 4.12 p electrons, of which the p orbital along the axis of Vzz holds 1.32 electrons, and the two across it 1.40 each on average. These counts move charge from anions to cations, so they compare only between sites with like neighbours, and to about 0.03 electron. In our tests an imbalance of under 0.2 electron followed the gradient poorly. In a few test crystals an s electron was worth about −19 mm/s of shift, and a p electron +1."]}, "run_times": {"this_property": ["r²SCAN+rVV10 single point with electric field gradients (7 atoms, 196 k-points): 23 s on 4 vCPUs (Intel Xeon).", "r²SCAN+rVV10 single point (7 atoms, 196 k-points): 33 s on 4 vCPUs (Intel Xeon).", "Together these used 3.7 vCPU-minutes."]}}